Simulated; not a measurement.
{"formula": "Sc2Co3Ru", "space_group": "P6_3/mmc", "property": "magnetic ordering temperature, exchange couplings and magnons", "method": {"name": "r²SCAN linear response, with a classical Monte Carlo", "program": "The DFT code and UppASD 6.0.2"}, "notes": ["The spins are turned slightly, with all the electrons free to relax, and the energy is mapped on E = −Σ J e·e over pairs of unit vectors, so a positive J favours parallel spins.", "The response is on a k-mesh of 600 points, with 132 empty bands and a smearing of 0.1 eV.", "The model leaves out anisotropy, which can hold a collinear order against a small gain.", "The Curie–Weiss temperature is much rougher than an ordering temperature, and can have the wrong sign where couplings compete.", "A coupling's neighbours are the number of such pairs that an atom of its first site has, on average.", "The remaining notes are on the crystal's structure and ground state.", "r²SCAN puts the magnetic metals Cr, Fe and Co too low in energy beside many of their compounds, so one that has been made can seem unstable, most of all where that element is among its competing phases.", "r²SCAN can give a metal moments that are too large, or that the real one lacks, and can choose the wrong order."], "caution": "Some of these results are doubtful; see the notes after them.", "values": {"curie_temperature_K": null, "mean_field_temperature_K": null, "curie_weiss_temperature_K": 1400, "model_keeps_the_order": false, "magnon_bandwidth_meV": null, "mean_spins_with_what_they_induce_μB": {"Co": 1.4}, "chief_couplings": [{"pair": "Co–Co", "distance_Å": 2.37, "neighbours": 2, "J_meV": 109.3}, {"pair": "Co–Co", "distance_Å": 2.47, "neighbours": 2, "J_meV": 57.5}, {"pair": "Co–Co", "distance_Å": 4.2, "neighbours": 4, "J_meV": 1.9}, {"pair": "Co–Co", "distance_Å": 4.85, "neighbours": 6, "J_meV": 4.3}, {"pair": "Co–Co", "distance_Å": 5.05, "neighbours": 4, "J_meV": -2.6}, {"pair": "Co–Co", "distance_Å": 5.1, "neighbours": 2, "J_meV": 6.0}]}, "structure": {"cell": {"a": 4.848, "c": 8.453}, "sites": [["Sc", "4f", "1/3", "2/3", 0.0654], ["Co", "6h", 0.8298, 0.6596, 0.25], ["Ru", "2a", 0, 0, 0]], "relaxed_in": "r²SCAN", "starting_structure": "a calculated one from the Open Quantum Materials Database"}, "ground_state": {"method": "r²SCAN", "program": "dft", "energy_above_hull_meV_per_atom": 6, "magnetic_order": "ferromagnetic"}, "notes_on_the_results": {"notes": ["In this calculation it is a metal. The moments on Sc (0.30 μB) and Ru (0.49 μB) count as induced, and not as spins.", "All of one atom's couplings add up to: Co +362 meV. The model fades them out between 7 and 14 Å, and each sum is of the faded ones, though the chief couplings are given whole.", "Cooled in UppASD, the model ends in another collinear order, 11 meV per spin below this order. That gain is 6.0% of the cooled state's energy. In that state the Co–Co pairs at 5.05 Å that are parallel in this order have a mean cosine of −1.00, and the Co–Co pairs at 5.10 Å that are parallel in this order have a mean cosine of −1.00.", "In a classical Monte Carlo (UppASD) the cooled state orders at 875 K, against 1490 K in mean field. Since that state isn't the collinear order that was calculated, neither of its temperatures is given as a value. Couplings from small turns may not hold so far from the calculated order, so they suggest only that turning some spins would lower it."]}, "run_times": {"this_property": ["r²SCAN single point (12 atoms, 144 k-points, spin-polarised, light settings): 12 s on 4 vCPUs (AMD EPYC).", "r²SCAN single point with exchange couplings (12 atoms, 600 k-points, spin-polarised): 35 min on 16 vCPUs (AMD EPYC).", "UppASD, classical Heisenberg Monte Carlo temperature scan with the model's ground state (6 spins and 1,230 couplings per cell, supercells of some thousands of spins): 87 s on 16 vCPUs (AMD EPYC).", "Together these used 9.8 vCPU-hours."]}}